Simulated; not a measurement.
{"material": "TiSi₂ on 6H-SiC(000-1)", "family": "contacts to silicon carbide", "design": {"semiconductor": "6H-SiC", "face": "(000-1)", "contact": "TiSi2"}, "name": "TiSi₂ on 6H-SiC(000-1)", "semiconductor": "6H-SiC", "semiconductor_face": "(000-1)", "contact": "TiSi2", "contact_structure": "C54", "contact_space_group": "Fddd", "spin": "none, so any magnetic order is left out", "terminating_element": null, "segregated_element": null, "method": "Periodic cells of alternating semiconductor and contact, each with two interfaces and its own orientation of the contact, which takes the strain. The learned potential PET-MAD chose each cell's endings and arrangement. Our DFT code then relaxed all but the semiconductor's middle in r²SCAN (PAW, 480 eV). A barrier joins r²SCAN's Fermi level to the bulk's HSE06 band edges through the electrostatic potential in that middle, with spin–orbit coupling in the valence edge. It is the named face's, and the interface energy is the mean of that face's and the opposite one's. The interface energy is against the bulk semiconductor and the strained contact, whose strain energy is the learned potential's, at the chemical potentials given, which are in the middle of any range that is left free, and against the pure element for any added atoms. That with no reservoir has each cell at the potentials that favour it least, of those that the two crystals allow. A relaxation has settled once its forces are under 0.12 eV/Å and the next step promises under 0.03 eV, or once they are under 0.35 eV/Å and two steps have gained under 0.03 eV.", "check_against_measurements": {"summary": "This method failed its comparison with measurements on such contacts. Against 8 published barriers of cleanly laid or reacted contacts on bare 6H-SiC, it was 0.39 eV off (root mean square), and 0.18 eV too high on average. Seven more, on oxygen-covered 3C-SiC, were 0.71 eV too low. Over all 15, the difference between two contacts was 0.51 eV off, which is worse than the 0.41 eV of predicting none, and had the right sign in only 12 of 23 pairs that differ by 0.2 eV or more. Most compounds, and interface energies, are unchecked. The calculated gaps are 0.11 to 0.14 eV under the measured ones in Hara's thesis (Kyoto University). So these values are this method's, and aren't known to be a real contact's.", "properties": {}}, "notes": ["on this polar face the barrier is rough, as the potential's slope in the semiconductor's middle is followed in a straight line to the face", "every interface is clean and at 0 K; the search lets the outer 3 to 4 Å of each crystal mix, which for a reactive metal can take up most or all of the contact, as that may be only 11 Å thick", "the search is short and can miss the lowest arrangement, and the barriers have no image lowering or band bending", "the k-mesh is shifted to leave out the zone's centre, so states at a band's very edge aren't sampled; a negative barrier means that the Fermi level lies in the band, and its size is rough", "VASP supplied the band edges' small steps from the k-mesh to the true extrema, and the spin–orbit shift", "the search could add or remove outer atoms, so the element that meets the contact needn't be the one that usually ends this face"], "electron_barrier_eV": 1.37, "hole_barrier_eV": 1.54, "hse06_band_gap_eV": 2.91, "interface_energy_J_per_m2": 2.32, "interface_energy_with_no_reservoir_J_per_m2": 2.54, "values_are": "means over the cells", "cells_without_a_result": 0, "barrier_standard_error_eV": 0.38, "barrier_standard_error_is": "from these cells' scatter", "chemical_potentials_against_the_elements_eV": {"Si": -0.36, "C": -0.36, "Ti": -0.87}, "cells": [{"contact_face": "(001)", "contact_strains_percent": [-1.1, -1.7], "area_angstrom2": 57.4, "formula": "C63Si102Ti22", "electron_barrier_eV": 2.12, "hole_barrier_eV": 0.79, "interface_energy_J_per_m2": 2.31, "rough_electron_barrier_at_the_opposite_face_eV": 0.87, "k_mesh": [4, 4, 1], "largest_force_eV_per_angstrom": 0.099, "relaxation_settled": true, "thickest_mixed_layer_angstrom": 0.0, "contact_atoms": 61, "contact_atoms_over_3.6_angstrom_from_the_semiconductors": 45, "structure_from_the_learned_potential": {"lattice_angstrom": [[6.153, 5.329, 0.0], [-7.692, 2.664, 0.0], [-1.326, -3.096, 37.955]], "species": ["Si", "Ti", "Ti", "Si", "Si", "Si", "Si", "Ti", "Si", "Si", "Si", "Ti", "Si", "Si", "Ti", "Si", "Ti", "Ti", "Si", "Si", "Si", "Si", "Si", "Si", "Si", "C", "C", "C", "C", "C", "C", "C", "Si", "Si", "Si", "Si", "Si", "Si", "Si", "C", "C", "C", "C", "C", "C", "C", "Si", "Si", "Si", "Si", "Si", "Si", "Si", "C", "C", "C", "C", "C", "C", "C", "Si", "Si", "Si", "Si", "Si", "Si", "Si", "C", "C", "C", "C", "C", "C", "C", "Si", "Si", "Si", "Si", "Si", "Si", "Si", "C", "C", "C", "C", "C", "C", "C", "Si", "Si", "Si", "Si", "Si", "Si", "Si", "C", "C", "C", "C", "C", "C", "C", "Si", "Si", "Si", "Si", "Si", "Si", "Si", "C", "C", "C", "C", "C", "C", "C", "Si", "Si", "Si", "Si", "Si", "Si", "Si", "C", "C", "C", "C", "C", "C", "C", "Si", "Si", "Si", "Si", "Si", "Si", "Si", "C", "C", "C", "C", "C", "C", "C", "Si", "Si", "Si", "Si", "Ti", "Ti", "Ti", "Ti", "Ti", "Si", "Si", "Ti", "Si", "Si", "Si", "Si", "Ti", "Ti", "Ti", "Si", "Si", "Si", "Si", "Si", "Si", "Ti", "Ti", "Ti", "Si", "Si", "Si", "Si", "Si", "Si", "Ti", "Ti", "Ti", "Si", "Si", "Si", "Si", "Si", "Si"], "cartesian_positions_angstrom": [[1.118, 6.19, -14.95], [-0.941, 4.367, -14.934], [3.699, 5.264, -14.921], [1.69, 3.504, -14.898], [-3.52, 5.317, -14.907], [-1.415, 7.037, -14.877], [-2.918, 2.54, -14.857], [-5.519, 3.509, -14.841], [-0.476, 1.68, -14.789], [0.13, 5.312, -12.946], [-6.739, 2.681, -12.73], [0.665, 2.734, -12.734], [2.753, 4.384, -12.714], [-1.993, 3.477, -12.716], [-4.197, 1.78, -12.721], [-4.46, 4.471, -12.693], [-2.373, 6.057, -12.704], [-1.523, 0.911, -12.285], [-0.013, 7.162, -10.433], [1.577, 4.433, -10.435], [-1.562, 4.406, -10.419], [4.551, 4.407, -10.376], [-3.076, 1.837, -10.367], [0.056, 1.766, -10.355], [-4.619, 4.427, -10.342], [-1.542, 6.211, -9.85], [1.522, 6.226, -9.844], [-1.534, 0.887, -9.83], [0.016, 3.567, -9.806], [3.055, 3.537, -9.703], [-6.141, 3.548, -9.685], [-3.076, 3.57, -9.694], [-1.542, 6.213, -7.902], [1.531, 6.226, -7.899], [-1.537, 0.89, -7.898], [0.012, 3.558, -7.884], [3.068, 3.55, -7.84], [-3.072, 3.561, -7.837], [-6.148, 3.549, -7.829], [-0.002, 5.334, -7.275], [3.072, 5.342, -7.271], [-1.548, 7.985, -7.266], [-1.524, 2.662, -7.264], [-3.07, 5.338, -7.239], [-4.61, 2.657, -7.235], [1.532, 2.667, -7.229], [-4.613, 2.659, -5.343], [-3.071, 5.333, -5.345], [-1.531, 2.663, -5.355], [0.0, 5.332, -5.36], [-0.005, -0.004, -5.355], [1.536, 2.668, -5.34], [3.076, 5.336, -5.358], [-6.156, 3.55, -4.724], [3.079, 3.558, -4.724], [-3.072, 3.552, -4.725], [-1.534, 6.218, -4.722], [-1.538, 0.888, -4.726], [-0.001, 3.557, -4.723], [1.538, 6.214, -4.723], [-6.153, 3.553, -2.831], [3.077, 3.553, -2.831], [-3.077, 3.553, -2.831], [-1.538, 6.217, -2.831], [-1.538, 0.888, -2.831], [0.0, 3.553, -2.831], [1.538, 6.217, -2.831], [0.0, 1.776, -2.204], [1.538, 4.441, -2.204], [-4.615, 4.441, -2.204], [4.615, 4.441, -2.204], [-3.077, 1.776, -2.204], [-1.538, 4.441, -2.204], [0.0, 7.105, -2.204], [0.0, 1.776, -0.317], [1.538, 4.441, -0.317], [-4.615, 4.441, -0.317], [4.615, 4.441, -0.317], [-3.077, 1.776, -0.317], [-1.538, 4.441, -0.317], [0.0, 7.105, -0.317], [-4.615, 2.664, 0.307], [-3.077, 5.329, 0.307], [-1.538, 2.664, 0.307], [0.0, 5.329, 0.307], [0.0, 0.0, 0.307], [1.538, 2.664, 0.307], [3.077, 5.329, 0.307], [-4.615, 2.664, 2.2], [-3.077, 5.329, 2.2], [-1.538, 2.664, 2.2], [0.0, 5.329, 2.2], [0.0, 0.0, 2.2], [1.538, 2.664, 2.2], [3.077, 5.329, 2.2], [0.0, 1.776, 2.831], [1.538, 4.441, 2.831], [-4.615, 4.441, 2.831], [4.615, 4.441, 2.831], [-3.077, 1.776, 2.831], [-1.538, 4.441, 2.831], [0.0, 7.105, 2.831], [0.001, 1.775, 4.722], [1.538, 4.438, 4.726], [-4.612, 4.438, 4.722], [4.614, 4.441, 4.725], [-3.079, 1.774, 4.723], [-1.538, 4.437, 4.721], [-0.001, 7.103, 4.722], [-6.15, 3.552, 5.342], [3.077, 3.548, 5.348], [-3.073, 3.548, 5.349], [-1.54, 6.212, 5.344], [-1.539, 0.893, 5.348], [-0.003, 3.549, 5.352], [1.535, 6.215, 5.348], [-1.541, 6.205, 7.236], [-6.149, 3.555, 7.236], [-3.072, 3.546, 7.246], [-1.54, 0.897, 7.245], [-0.005, 3.549, 7.25], [3.073, 3.545, 7.246], [1.537, 6.215, 7.246], [-1.537, 7.987, 7.822], [3.079, 5.325, 7.838], [-4.61, 2.666, 7.855], [-3.078, 5.315, 7.862], [-0.003, 5.32, 7.866], [1.528, 2.664, 7.864], [-1.538, 2.674, 7.911], [-7.671, 2.667, 9.704], [3.07, 5.313, 9.739], [-4.63, 2.657, 9.768], [-3.091, 5.318, 9.772], [0.011, 5.323, 9.775], [1.55, 2.65, 9.782], [-1.536, 2.682, 9.851], [-1.526, 0.88, 10.315], [-1.543, 6.211, 10.325], [1.544, 6.213, 10.33], [-6.161, 3.544, 10.349], [3.081, 3.544, 10.347], [-3.099, 3.555, 10.462], [0.021, 3.556, 10.465], [-1.435, 0.544, 12.161], [-1.651, 6.542, 12.183], [0.569, 3.804, 12.322], [-3.645, 3.397, 12.339], [1.644, 6.194, 12.389], [3.215, 3.732, 12.419], [-6.294, 3.376, 12.445], [-0.613, 5.708, 14.385], [-2.324, 1.327, 14.422], [-0.3, 2.999, 14.411], [-2.632, 4.017, 14.423], [2.384, 2.185, 14.567], [-4.894, 2.246, 14.497], [1.938, 4.792, 14.512], [4.503, 3.891, 14.61], [0.259, 0.443, 14.657], [-3.761, 3.079, 16.617], [0.825, 3.938, 16.613], [5.45, 4.837, 16.702], [1.32, 1.306, 16.688], [-1.724, 4.878, 16.634], [2.844, 5.743, 16.62], [-1.209, 2.141, 16.644], [3.448, 3.054, 16.679], [0.365, 6.605, 16.608], [-1.462, 3.511, 18.785], [3.148, 4.404, 18.789], [-6.084, 2.61, 18.787], [-4.069, 4.404, 18.79], [0.543, 5.302, 18.765], [-1.009, 0.865, 18.802], [1.138, 2.621, 18.786], [-1.928, 6.143, 18.804], [-3.476, 1.727, 18.775], [-3.012, 5.284, 20.935], [1.618, 6.168, 20.923], [0.077, 1.727, 20.904], [2.07, 3.528, 20.923], [-1.001, 7.067, 20.937], [-2.527, 2.642, 20.919], [-0.398, 4.411, 20.919], [4.232, 5.241, 20.938], [-5.011, 3.493, 20.912]]}, "structure_relaxed_in_r2scan": {"lattice_angstrom": [[6.153, 5.329, 0.0], [-7.692, 2.664, 0.0], [-1.239, -3.049, 38.049]], "species": ["Si", "Ti", "Ti", "Si", "Si", "Si", "Si", "Ti", "Si", "Si", "Si", "Ti", "Si", "Si", "Ti", "Si", "Ti", "Ti", "Si", "Si", "Si", "Si", "Si", "Si", "Si", "C", "C", "C", "C", "C", "C", "C", "Si", "Si", "Si", "Si", "Si", "Si", "Si", "C", "C", "C", "C", "C", "C", "C", "Si", "Si", "Si", "Si", "Si", "Si", "Si", "C", "C", "C", "C", "C", "C", "C", "Si", "Si", "Si", "Si", "Si", "Si", "Si", "C", "C", "C", "C", "C", "C", "C", "Si", "Si", "Si", "Si", "Si", "Si", "Si", "C", "C", "C", "C", "C", "C", "C", "Si", "Si", "Si", "Si", "Si", "Si", "Si", "C", "C", "C", "C", "C", "C", "C", "Si", "Si", "Si", "Si", "Si", "Si", "Si", "C", "C", "C", "C", "C", "C", "C", "Si", "Si", "Si", "Si", "Si", "Si", "Si", "C", "C", "C", "C", "C", "C", "C", "Si", "Si", "Si", "Si", "Si", "Si", "Si", "C", "C", "C", "C", "C", "C", "C", "Si", "Si", "Si", "Si", "Ti", "Ti", "Ti", "Ti", "Ti", "Si", "Si", "Ti", "Si", "Si", "Si", "Si", "Ti", "Ti", "Ti", "Si", "Si", "Si", "Si", "Si", "Si", "Ti", "Ti", "Ti", "Si", "Si", "Si", "Si", "Si", "Si", "Ti", "Ti", "Ti", "Si", "Si", "Si", "Si", "Si", "Si"], "cartesian_positions_angstrom": [[1.042, 6.119, -14.999], [-1.05, 4.339, -15.036], [3.629, 5.231, -14.946], [1.594, 3.478, -14.958], [-3.635, 5.261, -14.986], [-1.501, 7.028, -14.958], [-2.993, 2.516, -14.865], [-5.604, 3.47, -14.857], [-0.55, 1.648, -14.85], [-0.018, 5.269, -13.039], [-6.781, 2.554, -12.71], [0.601, 2.689, -12.808], [2.642, 4.365, -12.743], [-1.973, 3.523, -12.743], [-4.28, 1.706, -12.753], [-4.52, 4.453, -12.719], [-2.517, 6.091, -12.869], [-1.557, 0.896, -12.346], [0.008, 7.185, -10.403], [1.599, 4.422, -10.42], [-1.551, 4.433, -10.429], [4.591, 4.388, -10.413], [-3.082, 1.825, -10.39], [0.076, 1.778, -10.398], [-4.617, 4.425, -10.351], [-1.513, 6.222, -9.804], [1.536, 6.219, -9.81], [-1.52, 0.886, -9.85], [0.019, 3.574, -9.802], [3.082, 3.537, -9.705], [-6.135, 3.563, -9.668], [-3.062, 3.569, -9.712], [-1.529, 6.218, -7.886], [1.539, 6.225, -7.885], [-1.527, 0.888, -7.905], [0.019, 3.562, -7.884], [3.083, 3.55, -7.844], [-3.064, 3.56, -7.85], [-6.144, 3.559, -7.824], [0.008, 5.334, -7.259], [3.085, 5.341, -7.269], [-1.541, 7.991, -7.256], [-1.519, 2.661, -7.269], [-3.062, 5.336, -7.238], [-4.602, 2.662, -7.236], [1.542, 2.674, -7.226], [-4.608, 2.662, -5.345], [-3.068, 5.332, -5.347], [-1.528, 2.662, -5.358], [0.004, 5.331, -5.354], [-0.003, -0.001, -5.353], [1.54, 2.671, -5.341], [3.082, 5.337, -5.358], [-6.152, 3.553, -4.726], [3.083, 3.558, -4.725], [-3.069, 3.552, -4.726], [-1.532, 6.219, -4.723], [-1.536, 0.89, -4.725], [0.001, 3.557, -4.723], [1.542, 6.216, -4.724], [-6.153, 3.553, -2.831], [3.077, 3.553, -2.831], [-3.077, 3.553, -2.831], [-1.538, 6.217, -2.831], [-1.538, 0.888, -2.831], [0.0, 3.553, -2.831], [1.538, 6.217, -2.831], [0.0, 1.776, -2.204], [1.538, 4.441, -2.204], [-4.615, 4.441, -2.204], [4.615, 4.441, -2.204], [-3.077, 1.776, -2.204], [-1.538, 4.441, -2.204], [0.0, 7.105, -2.204], [0.0, 1.776, -0.317], [1.538, 4.441, -0.317], [-4.615, 4.441, -0.317], [4.615, 4.441, -0.317], [-3.077, 1.776, -0.317], [-1.538, 4.441, -0.317], [0.0, 7.105, -0.317], [-4.615, 2.664, 0.307], [-3.077, 5.329, 0.307], [-1.538, 2.664, 0.307], [0.0, 5.329, 0.307], [0.0, 0.0, 0.307], [1.538, 2.664, 0.307], [3.077, 5.329, 0.307], [-4.615, 2.664, 2.2], [-3.077, 5.329, 2.2], [-1.538, 2.664, 2.2], [0.0, 5.329, 2.2], [0.0, 0.0, 2.2], [1.538, 2.664, 2.2], [3.077, 5.329, 2.2], [0.0, 1.776, 2.831], [1.538, 4.441, 2.831], [-4.615, 4.441, 2.831], [4.615, 4.441, 2.831], [-3.077, 1.776, 2.831], [-1.538, 4.441, 2.831], [0.0, 7.105, 2.831], [-0.0, 1.775, 4.723], [1.535, 4.437, 4.727], [-4.614, 4.438, 4.723], [4.612, 4.44, 4.727], [-3.08, 1.774, 4.723], [-1.54, 4.436, 4.723], [-0.002, 7.103, 4.724], [-6.152, 3.552, 5.34], [3.075, 3.547, 5.345], [-3.075, 3.547, 5.347], [-1.541, 6.21, 5.341], [-1.541, 0.893, 5.346], [-0.004, 3.547, 5.349], [1.534, 6.214, 5.344], [-1.544, 6.202, 7.234], [-6.151, 3.554, 7.233], [-3.075, 3.546, 7.245], [-1.541, 0.894, 7.243], [-0.006, 3.546, 7.247], [3.069, 3.542, 7.242], [1.536, 6.214, 7.24], [-1.538, 7.984, 7.817], [3.077, 5.323, 7.835], [-4.612, 2.665, 7.854], [-3.083, 5.313, 7.86], [-0.005, 5.316, 7.857], [1.525, 2.662, 7.868], [-1.54, 2.673, 7.907], [-7.674, 2.668, 9.694], [3.067, 5.308, 9.732], [-4.641, 2.662, 9.766], [-3.095, 5.317, 9.768], [0.006, 5.319, 9.76], [1.549, 2.647, 9.788], [-1.537, 2.676, 9.844], [-1.533, 0.878, 10.307], [-1.544, 6.204, 10.308], [1.535, 6.208, 10.315], [-6.174, 3.544, 10.353], [3.079, 3.543, 10.354], [-3.1, 3.548, 10.463], [0.019, 3.556, 10.47], [-1.405, 0.55, 12.149], [-1.651, 6.526, 12.158], [0.533, 3.823, 12.341], [-3.584, 3.399, 12.367], [1.684, 6.21, 12.35], [3.231, 3.804, 12.431], [-6.246, 3.254, 12.461], [-0.614, 5.745, 14.365], [-2.317, 1.354, 14.389], [-0.29, 3.04, 14.431], [-2.634, 4.035, 14.464], [2.386, 2.196, 14.523], [-4.889, 2.244, 14.493], [1.951, 4.823, 14.506], [4.522, 3.897, 14.608], [0.251, 0.464, 14.637], [-3.759, 3.1, 16.636], [0.836, 3.95, 16.632], [5.454, 4.854, 16.733], [1.325, 1.31, 16.684], [-1.738, 4.892, 16.646], [2.872, 5.743, 16.627], [-1.187, 2.16, 16.645], [3.446, 3.082, 16.68], [0.351, 6.64, 16.618], [-1.459, 3.531, 18.801], [3.142, 4.417, 18.814], [-6.089, 2.625, 18.81], [-4.063, 4.418, 18.804], [0.548, 5.312, 18.8], [-1.011, 0.878, 18.822], [1.138, 2.626, 18.803], [-1.926, 6.161, 18.83], [-3.483, 1.748, 18.796], [-3.007, 5.303, 20.965], [1.633, 6.166, 20.966], [0.071, 1.741, 20.938], [2.088, 3.526, 20.973], [-0.994, 7.064, 20.982], [-2.507, 2.665, 20.932], [-0.394, 4.42, 20.966], [4.236, 5.25, 20.958], [-5.027, 3.515, 20.944]]}}, {"contact_face": "(001)", "contact_strains_percent": [-2.9, -3.5], "area_angstrom2": 73.8, "formula": "C82Si143Ti32", "electron_barrier_eV": 0.9, "hole_barrier_eV": 2.01, "interface_energy_J_per_m2": 2.43, "rough_electron_barrier_at_the_opposite_face_eV": 1.18, "k_mesh": [4, 4, 1], "largest_force_eV_per_angstrom": 0.076, "relaxation_settled": true, "thickest_mixed_layer_angstrom": 0.0, "contact_atoms": 94, "contact_atoms_over_3.6_angstrom_from_the_semiconductors": 70, "structure_from_the_learned_potential": {"lattice_angstrom": [[9.23, 0.0, 0.0], [4.615, 7.993, 0.0], [2.546, -0.654, 40.238]], "species": ["Si", "Si", "Ti", "Ti", "Si", "Si", "Si", "Si", "Si", "Ti", "Si", "Ti", "Si", "Si", "Ti", "Ti", "Ti", "Si", "Si", "Si", "Si", "Si", "Ti", "Si", "C", "Si", "Si", "Si", "Si", "Si", "Si", "Si", "Si", "Si", "C", "C", "C", "C", "C", "C", "C", "C", "C", "Si", "Si", "Si", "Si", "Si", "Si", "Si", "Si", "Si", "C", "C", "C", "C", "C", "C", "C", "C", "C", "Si", "Si", "Si", "Si", "Si", "Si", "Si", "Si", "Si", "C", "C", "C", "C", "C", "C", "C", "C", "C", "Si", "Si", "Si", "Si", "Si", "Si", "Si", "Si", "Si", "C", "C", "C", "C", "C", "C", "C", "C", "C", "Si", "Si", "Si", "Si", "Si", "Si", "Si", "Si", "Si", "C", "C", "C", "C", "C", "C", "C", "C", "C", "Si", "Si", "Si", "Si", "Si", "Si", "Si", "Si", "Si", "C", "C", "C", "C", "C", "C", "C", "C", "C", "Si", "Si", "Si", "Si", "Si", "Si", "Si", "Si", "Si", "C", "C", "C", "C", "C", "C", "C", "C", "C", "Si", "Si", "Si", "Si", "Si", "Si", "Si", "Si", "Si", "C", "C", "C", "C", "C", "C", "C", "C", "C", "Si", "Si", "Si", "Si", "Si", "Si", "Si", "Si", "Si", "C", "C", "C", "C", "C", "C", "C", "C", "C", "Ti", "Ti", "Si", "Si", "Si", "Ti", "Si", "Ti", "Si", "Si", "Ti", "Ti", "Si", "Ti", "Ti", "Si", "Si", "Si", "Si", "Si", "Si", "Si", "Ti", "Ti", "Ti", "Ti", "Si", "Si", "Si", "Si", "Si", "Si", "Si", "Si", "Ti", "Ti", "Ti", "Ti", "Si", "Si", "Si", "Si", "Si", "Si", "Si", "Si", "Ti", "Ti", "Ti", "Ti", "Si", "Si", "Si", "Si", "Si", "Si", "Si", "Si", "Ti", "Ti", "Ti", "Ti", "Si", "Si", "Si", "Si", "Si", "Si", "Si", "Si"], "cartesian_positions_angstrom": [[7.997, 6.462, -15.145], [10.342, 7.798, -15.135], [3.367, 1.165, -15.116], [10.349, 5.116, -15.122], [3.409, 3.864, -15.07], [5.691, 2.454, -15.05], [12.638, 6.428, -15.059], [5.691, 7.857, -15.055], [10.299, 2.42, -15.01], [5.716, 5.144, -15.021], [8.039, 3.827, -15.004], [8.007, 1.136, -14.952], [4.664, 0.658, -13.133], [9.075, 5.647, -13.131], [6.94, 7.143, -12.944], [11.416, 7.134, -12.915], [4.544, 3.193, -12.887], [11.462, 4.467, -12.862], [2.278, 1.83, -12.834], [6.892, 4.473, -12.785], [4.493, 5.823, -12.823], [6.782, 1.866, -12.736], [9.174, 3.141, -12.704], [9.251, 0.457, -12.7], [9.183, 7.149, -12.123], [10.792, 4.467, -10.455], [3.073, 1.788, -10.428], [7.626, 4.461, -10.406], [4.628, 4.468, -10.418], [9.222, 1.681, -10.399], [6.148, 7.117, -10.415], [12.319, 7.132, -10.397], [6.191, 1.78, -10.363], [9.22, 7.116, -10.324], [9.218, 3.54, -9.931], [3.078, 3.569, -9.796], [4.62, 0.908, -9.77], [10.764, 6.216, -9.758], [6.143, 3.555, -9.737], [7.689, 6.211, -9.734], [4.618, 6.235, -9.766], [1.555, 0.893, -9.746], [7.69, 0.885, -9.694], [9.226, 3.548, -7.928], [3.077, 3.562, -7.89], [10.777, 6.213, -7.87], [4.615, 0.901, -7.868], [1.547, 0.889, -7.867], [7.682, 6.211, -7.858], [4.617, 6.222, -7.873], [6.15, 3.558, -7.855], [7.692, 0.886, -7.835], [9.232, 5.315, -7.272], [10.763, 2.676, -7.276], [7.699, 2.674, -7.255], [3.081, 5.33, -7.25], [4.608, 2.671, -7.245], [7.698, 7.994, -7.246], [10.762, 7.991, -7.24], [6.148, 5.331, -7.236], [0.008, 0.0, -7.239], [0.003, -0.001, -5.346], [1.537, 2.67, -5.362], [3.079, 5.33, -5.352], [3.08, 0.001, -5.349], [4.613, 2.666, -5.349], [6.152, 5.33, -5.345], [6.151, -0.001, -5.346], [7.698, 2.671, -5.352], [9.231, 5.322, -5.36], [7.692, 0.891, -4.723], [9.233, 3.553, -4.721], [10.767, 6.214, -4.724], [1.54, 0.892, -4.724], [3.075, 3.554, -4.723], [4.615, 6.217, -4.716], [4.615, 0.89, -4.718], [6.154, 3.552, -4.721], [7.694, 6.216, -4.724], [7.692, 0.888, -2.831], [9.23, 3.553, -2.831], [10.768, 6.217, -2.831], [1.538, 0.888, -2.831], [3.077, 3.553, -2.831], [4.615, 6.217, -2.831], [4.615, 0.888, -2.831], [6.153, 3.553, -2.831], [7.692, 6.217, -2.831], [6.153, 1.776, -2.204], [7.692, 4.441, -2.204], [9.23, 7.105, -2.204], [9.23, 1.776, -2.204], [10.768, 4.441, -2.204], [12.307, 7.105, -2.204], [3.077, 1.776, -2.204], [4.615, 4.441, -2.204], [6.153, 7.105, -2.204], [6.153, 1.776, -0.317], [7.692, 4.441, -0.317], [9.23, 7.105, -0.317], [9.23, 1.776, -0.317], [10.768, 4.441, -0.317], [12.307, 7.105, -0.317], [3.077, 1.776, -0.317], [4.615, 4.441, -0.317], [6.153, 7.105, -0.317], [0.0, 0.0, 0.307], [1.538, 2.664, 0.307], [3.077, 5.329, 0.307], [3.077, 0.0, 0.307], [4.615, 2.664, 0.307], [6.153, 5.329, 0.307], [6.153, 0.0, 0.307], [7.692, 2.664, 0.307], [9.23, 5.329, 0.307], [0.0, 0.0, 2.2], [1.538, 2.664, 2.2], [3.077, 5.329, 2.2], [3.077, 0.0, 2.2], [4.615, 2.664, 2.2], [6.153, 5.329, 2.2], [6.153, 0.0, 2.2], [7.692, 2.664, 2.2], [9.23, 5.329, 2.2], [6.153, 1.776, 2.831], [7.692, 4.441, 2.831], [9.23, 7.105, 2.831], [9.23, 1.776, 2.831], [10.768, 4.441, 2.831], [12.307, 7.105, 2.831], [3.077, 1.776, 2.831], [4.615, 4.441, 2.831], [6.153, 7.105, 2.831], [6.156, 1.771, 4.717], [7.695, 4.437, 4.715], [9.233, 7.102, 4.714], [9.232, 1.771, 4.716], [10.769, 4.439, 4.711], [12.309, 7.104, 4.714], [3.073, 1.775, 4.72], [4.612, 4.441, 4.719], [6.151, 7.105, 4.72], [7.698, 0.881, 5.35], [9.238, 3.547, 5.341], [10.775, 6.212, 5.342], [1.536, 0.886, 5.364], [3.07, 3.554, 5.353], [4.612, 6.218, 5.359], [4.611, 0.884, 5.343], [6.152, 3.552, 5.338], [7.692, 6.216, 5.344], [7.694, 6.214, 7.22], [6.149, 3.546, 7.216], [10.78, 6.213, 7.222], [9.242, 3.541, 7.221], [4.61, 0.887, 7.224], [3.067, 3.554, 7.238], [4.61, 6.225, 7.246], [7.7, 0.879, 7.238], [1.529, 0.881, 7.255], [7.698, 2.667, 7.817], [10.764, 7.986, 7.825], [9.24, 5.322, 7.824], [4.6, 2.668, 7.829], [6.149, 5.328, 7.845], [7.686, 7.988, 7.869], [3.084, 5.326, 7.902], [1.544, 2.653, 7.911], [4.62, 7.986, 7.922], [9.239, 5.325, 9.692], [7.704, 2.662, 9.694], [6.157, 0.001, 9.707], [4.59, 2.672, 9.71], [6.162, 5.31, 9.709], [7.701, 7.973, 9.751], [3.102, 5.352, 9.814], [1.535, 2.626, 9.827], [9.206, 0.007, 9.86], [6.136, 3.507, 10.315], [4.636, 0.922, 10.337], [7.653, 0.915, 10.351], [7.708, 6.178, 10.363], [9.242, 3.563, 10.384], [10.767, 6.216, 10.39], [3.05, 3.567, 10.476], [4.644, 6.187, 10.512], [1.561, 0.87, 10.53], [6.368, 1.743, 11.926], [10.601, 4.565, 12.1], [8.409, 3.456, 12.202], [8.262, 5.947, 12.226], [10.461, 7.037, 12.227], [6.031, 4.574, 12.236], [3.721, 3.361, 12.292], [3.742, 0.601, 12.317], [1.134, 0.771, 12.474], [4.475, 6.616, 12.487], [9.409, 2.49, 14.319], [7.031, 6.564, 14.315], [2.449, 3.808, 14.306], [11.736, 6.501, 14.335], [4.804, 2.455, 14.35], [7.093, 1.147, 14.419], [7.088, 3.732, 14.392], [4.81, 5.142, 14.388], [9.398, 5.226, 14.426], [2.491, 1.267, 14.454], [9.417, 7.806, 14.482], [4.633, 7.916, 14.565], [5.939, 0.498, 16.596], [8.248, 4.483, 16.552], [1.332, 0.506, 16.587], [3.625, 4.488, 16.508], [5.934, 3.208, 16.529], [8.221, 7.188, 16.542], [10.544, 3.208, 16.539], [12.825, 7.181, 16.61], [5.947, 5.795, 16.52], [3.661, 1.788, 16.578], [10.564, 5.779, 16.528], [8.257, 1.777, 16.536], [4.794, 6.482, 18.707], [2.475, 2.493, 18.709], [9.404, 6.486, 18.695], [7.091, 2.492, 18.698], [4.778, 3.781, 18.692], [7.097, 7.773, 18.722], [9.402, 3.775, 18.699], [11.707, 7.773, 18.738], [4.781, 1.212, 18.731], [7.094, 5.2, 18.701], [9.395, 1.206, 18.725], [11.714, 5.198, 18.695], [3.628, 0.492, 20.87], [5.946, 4.484, 20.852], [8.251, 0.488, 20.872], [10.556, 4.485, 20.853], [3.637, 3.198, 20.861], [5.942, 7.198, 20.858], [8.25, 3.197, 20.864], [10.544, 7.197, 20.858], [3.638, 5.766, 20.849], [1.327, 1.774, 20.874], [8.247, 5.768, 20.847], [5.943, 1.779, 20.868], [11.716, 6.485, 22.979], [9.406, 2.49, 23.03], [7.098, 6.486, 23.006], [4.783, 2.486, 23.025], [2.47, 3.764, 23.005], [4.822, 7.792, 23.027], [7.105, 3.779, 23.026], [9.391, 7.76, 23.009], [2.465, 1.203, 23.058], [4.802, 5.213, 22.995], [7.106, 1.211, 23.014], [9.381, 5.182, 23.003]]}, "structure_relaxed_in_r2scan": {"lattice_angstrom": [[9.23, 0.0, 0.0], [4.615, 7.993, 0.0], [2.612, -0.72, 40.285]], "species": ["Si", "Si", "Ti", "Ti", "Si", "Si", "Si", "Si", "Si", "Ti", "Si", "Ti", "Si", "Si", "Ti", "Ti", "Ti", "Si", "Si", "Si", "Si", "Si", "Ti", "Si", "C", "Si", "Si", "Si", "Si", "Si", "Si", "Si", "Si", "Si", "C", "C", "C", "C", "C", "C", "C", "C", "C", "Si", "Si", "Si", "Si", "Si", "Si", "Si", "Si", "Si", "C", "C", "C", "C", "C", "C", "C", "C", "C", "Si", "Si", "Si", "Si", "Si", "Si", "Si", "Si", "Si", "C", "C", "C", "C", "C", "C", "C", "C", "C", "Si", "Si", "Si", "Si", "Si", "Si", "Si", "Si", "Si", "C", "C", "C", "C", "C", "C", "C", "C", "C", "Si", "Si", "Si", "Si", "Si", "Si", "Si", "Si", "Si", "C", "C", "C", "C", "C", "C", "C", "C", "C", "Si", "Si", "Si", "Si", "Si", "Si", "Si", "Si", "Si", "C", "C", "C", "C", "C", "C", "C", "C", "C", "Si", "Si", "Si", "Si", "Si", "Si", "Si", "Si", "Si", "C", "C", "C", "C", "C", "C", "C", "C", "C", "Si", "Si", "Si", "Si", "Si", "Si", "Si", "Si", "Si", "C", "C", "C", "C", "C", "C", "C", "C", "C", "Si", "Si", "Si", "Si", "Si", "Si", "Si", "Si", "Si", "C", "C", "C", "C", "C", "C", "C", "C", "C", "Ti", "Ti", "Si", "Si", "Si", "Ti", "Si", "Ti", "Si", "Si", "Ti", "Ti", "Si", "Ti", "Ti", "Si", "Si", "Si", "Si", "Si", "Si", "Si", "Ti", "Ti", "Ti", "Ti", "Si", "Si", "Si", "Si", "Si", "Si", "Si", "Si", "Ti", "Ti", "Ti", "Ti", "Si", "Si", "Si", "Si", "Si", "Si", "Si", "Si", "Ti", "Ti", "Ti", "Ti", "Si", "Si", "Si", "Si", "Si", "Si", "Si", "Si", "Ti", "Ti", "Ti", "Ti", "Si", "Si", "Si", "Si", "Si", "Si", "Si", "Si"], "cartesian_positions_angstrom": [[7.97, 6.512, -15.188], [10.253, 7.874, -15.169], [3.298, 1.228, -15.144], [10.291, 5.19, -15.15], [3.318, 3.942, -15.122], [5.652, 2.506, -15.106], [12.57, 6.525, -15.103], [5.609, 7.91, -15.088], [10.24, 2.484, -15.012], [5.645, 5.194, -15.062], [7.973, 3.888, -14.991], [7.945, 1.211, -14.942], [4.594, 0.704, -13.154], [8.994, 5.701, -13.162], [6.902, 7.232, -12.982], [11.306, 7.167, -12.94], [4.477, 3.28, -12.989], [11.393, 4.49, -12.896], [2.247, 1.909, -12.869], [6.792, 4.525, -12.759], [4.374, 5.891, -12.978], [6.681, 1.941, -12.702], [9.09, 3.182, -12.679], [9.25, 0.527, -12.75], [9.128, 7.188, -12.13], [10.803, 4.466, -10.447], [3.073, 1.775, -10.42], [7.649, 4.431, -10.375], [4.669, 4.419, -10.458], [9.224, 1.665, -10.39], [6.189, 7.069, -10.438], [12.308, 7.127, -10.413], [6.234, 1.759, -10.347], [9.22, 7.106, -10.324], [9.243, 3.52, -9.901], [3.086, 3.554, -9.803], [4.633, 0.904, -9.772], [10.764, 6.207, -9.747], [6.171, 3.526, -9.713], [7.713, 6.181, -9.712], [4.627, 6.202, -9.799], [1.562, 0.864, -9.753], [7.717, 0.86, -9.661], [9.24, 3.534, -7.908], [3.087, 3.552, -7.892], [10.78, 6.204, -7.864], [4.625, 0.892, -7.871], [1.552, 0.87, -7.873], [7.698, 6.193, -7.849], [4.627, 6.205, -7.897], [6.166, 3.543, -7.846], [7.711, 0.869, -7.821], [9.243, 5.302, -7.25], [10.776, 2.657, -7.271], [7.712, 2.658, -7.239], [3.09, 5.321, -7.253], [4.618, 2.662, -7.242], [7.707, 7.982, -7.245], [10.77, 7.983, -7.234], [6.156, 5.318, -7.234], [0.022, -0.021, -7.233], [0.012, -0.012, -5.347], [1.542, 2.662, -5.361], [3.084, 5.324, -5.356], [3.084, -0.005, -5.351], [4.616, 2.661, -5.35], [6.154, 5.324, -5.347], [6.154, -0.007, -5.345], [7.703, 2.663, -5.346], [9.237, 5.315, -5.352], [7.698, 0.883, -4.72], [9.238, 3.546, -4.715], [10.773, 6.21, -4.72], [1.545, 0.886, -4.721], [3.079, 3.549, -4.721], [4.618, 6.21, -4.713], [4.619, 0.886, -4.716], [6.158, 3.546, -4.718], [7.698, 6.211, -4.721], [7.692, 0.888, -2.831], [9.23, 3.553, -2.831], [10.768, 6.217, -2.831], [1.538, 0.888, -2.831], [3.077, 3.553, -2.831], [4.615, 6.217, -2.831], [4.615, 0.888, -2.831], [6.153, 3.553, -2.831], [7.692, 6.217, -2.831], [6.153, 1.776, -2.204], [7.692, 4.441, -2.204], [9.23, 7.105, -2.204], [9.23, 1.776, -2.204], [10.768, 4.441, -2.204], [12.307, 7.105, -2.204], [3.077, 1.776, -2.204], [4.615, 4.441, -2.204], [6.153, 7.105, -2.204], [6.153, 1.776, -0.317], [7.692, 4.441, -0.317], [9.23, 7.105, -0.317], [9.23, 1.776, -0.317], [10.768, 4.441, -0.317], [12.307, 7.105, -0.317], [3.077, 1.776, -0.317], [4.615, 4.441, -0.317], [6.153, 7.105, -0.317], [0.0, 0.0, 0.307], [1.538, 2.664, 0.307], [3.077, 5.329, 0.307], [3.077, 0.0, 0.307], [4.615, 2.664, 0.307], [6.153, 5.329, 0.307], [6.153, 0.0, 0.307], [7.692, 2.664, 0.307], [9.23, 5.329, 0.307], [0.0, 0.0, 2.2], [1.538, 2.664, 2.2], [3.077, 5.329, 2.2], [3.077, 0.0, 2.2], [4.615, 2.664, 2.2], [6.153, 5.329, 2.2], [6.153, 0.0, 2.2], [7.692, 2.664, 2.2], [9.23, 5.329, 2.2], [6.153, 1.776, 2.831], [7.692, 4.441, 2.831], [9.23, 7.105, 2.831], [9.23, 1.776, 2.831], [10.768, 4.441, 2.831], [12.307, 7.105, 2.831], [3.077, 1.776, 2.831], [4.615, 4.441, 2.831], [6.153, 7.105, 2.831], [6.153, 1.772, 4.718], [7.693, 4.437, 4.715], [9.232, 7.104, 4.714], [9.23, 1.772, 4.716], [10.768, 4.439, 4.71], [12.307, 7.105, 4.714], [3.071, 1.776, 4.72], [4.61, 4.44, 4.719], [6.149, 7.106, 4.72], [7.696, 0.882, 5.347], [9.237, 3.548, 5.34], [10.772, 6.211, 5.339], [1.534, 0.887, 5.361], [3.067, 3.554, 5.351], [4.61, 6.218, 5.355], [4.608, 0.885, 5.342], [6.15, 3.552, 5.336], [7.69, 6.217, 5.341], [7.69, 6.216, 7.22], [6.146, 3.548, 7.215], [10.775, 6.213, 7.221], [9.238, 3.541, 7.222], [4.604, 0.885, 7.226], [3.065, 3.551, 7.239], [4.606, 6.223, 7.245], [7.696, 0.88, 7.237], [1.527, 0.881, 7.256], [7.694, 2.669, 7.814], [10.758, 7.985, 7.821], [9.233, 5.322, 7.824], [4.597, 2.668, 7.829], [6.148, 5.33, 7.84], [7.68, 7.985, 7.872], [3.078, 5.324, 7.892], [1.539, 2.652, 7.908], [4.616, 7.985, 7.914], [9.226, 5.327, 9.694], [7.695, 2.652, 9.693], [6.157, 0.006, 9.704], [4.59, 2.665, 9.71], [6.159, 5.305, 9.706], [7.697, 7.971, 9.763], [3.096, 5.348, 9.805], [1.534, 2.624, 9.831], [9.198, 0.006, 9.852], [6.136, 3.511, 10.307], [4.626, 0.915, 10.333], [7.649, 0.913, 10.333], [7.702, 6.172, 10.374], [9.232, 3.56, 10.378], [10.762, 6.222, 10.377], [3.056, 3.559, 10.473], [4.639, 6.183, 10.492], [1.553, 0.867, 10.531], [6.359, 1.72, 11.987], [10.602, 4.592, 12.127], [8.42, 3.419, 12.195], [8.272, 5.948, 12.271], [10.479, 7.058, 12.215], [6.042, 4.604, 12.227], [3.753, 3.445, 12.315], [3.737, 0.619, 12.335], [1.064, 0.765, 12.476], [4.436, 6.638, 12.464], [9.414, 2.497, 14.33], [7.036, 6.589, 14.34], [2.448, 3.806, 14.316], [11.749, 6.525, 14.334], [4.796, 2.468, 14.356], [7.098, 1.177, 14.447], [7.088, 3.728, 14.386], [4.823, 5.206, 14.389], [9.414, 5.248, 14.42], [2.469, 1.255, 14.464], [9.448, 7.825, 14.479], [4.667, 7.89, 14.633], [5.949, 0.516, 16.624], [8.258, 4.49, 16.556], [1.346, 0.515, 16.632], [3.632, 4.505, 16.51], [5.937, 3.215, 16.55], [8.246, 7.207, 16.563], [10.552, 3.21, 16.574], [12.829, 7.194, 16.641], [5.957, 5.804, 16.545], [3.665, 1.799, 16.603], [10.565, 5.802, 16.543], [8.26, 1.788, 16.572], [4.802, 6.49, 18.73], [2.479, 2.498, 18.735], [9.414, 6.491, 18.715], [7.093, 2.507, 18.727], [4.784, 3.797, 18.7], [7.114, 7.784, 18.748], [9.406, 3.792, 18.714], [11.712, 7.792, 18.758], [4.781, 1.208, 18.748], [7.101, 5.202, 18.706], [9.4, 1.197, 18.754], [11.721, 5.195, 18.707], [3.631, 0.499, 20.894], [5.953, 4.492, 20.856], [8.256, 0.49, 20.889], [10.561, 4.49, 20.864], [3.64, 3.204, 20.883], [5.948, 7.196, 20.885], [8.252, 3.194, 20.889], [10.543, 7.193, 20.874], [3.648, 5.78, 20.858], [1.335, 1.781, 20.903], [8.254, 5.793, 20.864], [5.949, 1.79, 20.89], [11.723, 6.49, 22.979], [9.414, 2.503, 23.053], [7.102, 6.486, 23.018], [4.781, 2.484, 23.047], [2.483, 3.777, 23.018], [4.83, 7.8, 23.049], [7.101, 3.795, 23.028], [9.394, 7.767, 23.023], [2.47, 1.194, 23.089], [4.802, 5.21, 22.992], [7.102, 1.204, 23.024], [9.385, 5.189, 23.011]]}}, {"contact_face": "(010)", "contact_strains_percent": [-1.7, -4.5], "area_angstrom2": 57.4, "formula": "C63Si97Ti20", "electron_barrier_eV": 1.08, "hole_barrier_eV": 1.83, "interface_energy_J_per_m2": 2.21, "rough_electron_barrier_at_the_opposite_face_eV": 0.82, "k_mesh": [4, 4, 1], "largest_force_eV_per_angstrom": 0.07, "relaxation_settled": true, "thickest_mixed_layer_angstrom": 0.0, "contact_atoms": 54, "contact_atoms_over_3.6_angstrom_from_the_semiconductors": 36, "structure_from_the_learned_potential": {"lattice_angstrom": [[6.153, 5.329, 0.0], [-7.692, 2.664, 0.0], [-5.11, 0.146, 35.919]], "species": ["Ti", "Ti", "Ti", "Si", "Si", "Si", "Si", "Si", "Ti", "Ti", "Ti", "Si", "Si", "Si", "Si", "Ti", "Si", "Si", "Si", "Si", "Si", "Si", "Si", "C", "C", "C", "C", "C", "C", "C", "Si", "Si", "Si", "Si", "Si", "Si", "Si", "C", "C", "C", "C", "C", "C", "C", "Si", "Si", "Si", "Si", "Si", "Si", "Si", "C", "C", "C", "C", "C", "C", "C", "Si", "Si", "Si", "Si", "Si", "Si", "Si", "C", "C", "C", "C", "C", "C", "C", "Si", "Si", "Si", "Si", "Si", "Si", "Si", "C", "C", "C", "C", "C", "C", "C", "Si", "Si", "Si", "Si", "Si", "Si", "Si", "C", "C", "C", "C", "C", "C", "C", "Si", "Si", "Si", "Si", "Si", "Si", "Si", "C", "C", "C", "C", "C", "C", "C", "Si", "Si", "Si", "Si", "Si", "Si", "Si", "C", "C", "C", "C", "C", "C", "C", "Si", "Si", "Si", "Si", "Si", "Si", "Si", "C", "C", "C", "C", "C", "C", "C", "Ti", "Si", "Si", "Ti", "Ti", "Ti", "Si", "Si", "Si", "Si", "Si", "Ti", "Ti", "Ti", "Si", "Si", "Si", "Si", "Si", "Si", "Ti", "Ti", "Ti", "Si", "Si", "Si", "Si", "Si", "Si", "Ti", "Ti", "Ti", "Si", "Si", "Si", "Si", "Si", "Si"], "cartesian_positions_angstrom": [[-4.942, 4.191, -15.26], [-0.295, 5.078, -15.25], [-1.879, 0.659, -15.112], [-1.136, 2.903, -14.567], [-5.807, 2.013, -14.526], [3.64, 3.682, -14.524], [1.258, 3.349, -14.332], [-3.551, 2.45, -14.104], [0.394, 1.099, -13.23], [-2.6, 4.61, -13.118], [2.06, 5.441, -13.092], [4.809, 4.597, -12.707], [-0.574, 6.225, -12.698], [-5.158, 4.976, -12.635], [-2.022, 1.922, -12.476], [-0.033, 3.644, -12.238], [1.604, 4.476, -10.44], [-0.001, 1.713, -10.439], [-1.611, 4.489, -10.418], [-0.025, 7.074, -10.41], [-4.616, 4.456, -10.368], [4.604, 4.454, -10.342], [-3.037, 1.764, -10.329], [-0.003, 3.56, -9.884], [1.545, 6.24, -9.79], [-6.143, 3.525, -9.79], [-3.097, 3.552, -9.758], [3.082, 3.557, -9.735], [-1.551, 6.232, -9.727], [-1.523, 0.882, -9.695], [-0.001, 3.556, -7.935], [1.54, 6.224, -7.876], [-6.152, 3.543, -7.876], [3.078, 3.555, -7.854], [-1.539, 6.224, -7.85], [-3.082, 3.557, -7.857], [-1.531, 0.887, -7.831], [1.527, 2.664, -7.278], [0.006, 5.322, -7.274], [-1.53, 2.678, -7.264], [-4.616, 2.665, -7.248], [3.072, 5.334, -7.242], [-3.078, 5.33, -7.24], [-1.529, 7.994, -7.23], [-4.615, 2.665, -5.347], [-3.076, 5.33, -5.344], [-1.532, 2.672, -5.354], [0.004, 5.324, -5.359], [0.006, 0.001, -5.34], [1.533, 2.666, -5.362], [3.074, 5.332, -5.345], [-6.15, 3.557, -4.722], [3.073, 3.552, -4.725], [-3.074, 3.552, -4.723], [-1.534, 6.214, -4.723], [-1.537, 0.892, -4.724], [0.002, 3.553, -4.724], [1.535, 6.217, -4.723], [-6.153, 3.553, -2.831], [3.077, 3.553, -2.831], [-3.077, 3.553, -2.831], [-1.538, 6.217, -2.831], [-1.538, 0.888, -2.831], [0.0, 3.553, -2.831], [1.538, 6.217, -2.831], [0.0, 1.776, -2.204], [1.538, 4.441, -2.204], [-4.615, 4.441, -2.204], [4.615, 4.441, -2.204], [-3.077, 1.776, -2.204], [-1.538, 4.441, -2.204], [0.0, 7.105, -2.204], [0.0, 1.776, -0.317], [1.538, 4.441, -0.317], [-4.615, 4.441, -0.317], [4.615, 4.441, -0.317], [-3.077, 1.776, -0.317], [-1.538, 4.441, -0.317], [0.0, 7.105, -0.317], [-4.615, 2.664, 0.307], [-3.077, 5.329, 0.307], [-1.538, 2.664, 0.307], [0.0, 5.329, 0.307], [0.0, 0.0, 0.307], [1.538, 2.664, 0.307], [3.077, 5.329, 0.307], [-4.615, 2.664, 2.2], [-3.077, 5.329, 2.2], [-1.538, 2.664, 2.2], [0.0, 5.329, 2.2], [0.0, 0.0, 2.2], [1.538, 2.664, 2.2], [3.077, 5.329, 2.2], [0.0, 1.776, 2.831], [1.538, 4.441, 2.831], [-4.615, 4.441, 2.831], [4.615, 4.441, 2.831], [-3.077, 1.776, 2.831], [-1.538, 4.441, 2.831], [0.0, 7.105, 2.831], [0.001, 1.772, 4.721], [1.536, 4.443, 4.719], [-4.616, 4.437, 4.717], [4.616, 4.439, 4.717], [-3.077, 1.77, 4.719], [-1.54, 4.441, 4.719], [0.001, 7.105, 4.719], [-6.151, 3.548, 5.352], [3.075, 3.551, 5.338], [-3.078, 3.544, 5.344], [-1.536, 6.22, 5.35], [-1.536, 0.882, 5.353], [-0.004, 3.551, 5.344], [1.536, 6.219, 5.356], [3.07, 3.553, 7.218], [-3.086, 3.532, 7.225], [-0.006, 3.552, 7.227], [-1.527, 6.225, 7.238], [-1.538, 0.874, 7.242], [-6.144, 3.547, 7.243], [1.533, 6.23, 7.25], [-3.073, 5.318, 7.807], [1.534, 2.665, 7.834], [-1.542, 2.649, 7.854], [3.066, 5.321, 7.852], [-0.002, 5.323, 7.864], [0.009, 0.009, 7.887], [-4.612, 2.674, 7.908], [-3.064, 5.265, 9.655], [1.549, 2.646, 9.715], [-1.521, 2.596, 9.735], [2.963, 5.338, 9.75], [0.016, 5.344, 9.765], [0.064, 0.06, 9.808], [-4.642, 2.663, 9.873], [3.081, 3.504, 10.337], [-1.556, 6.225, 10.355], [0.011, 3.528, 10.357], [-1.579, 0.828, 10.41], [-3.027, 3.522, 10.419], [1.494, 6.239, 10.444], [-6.115, 3.621, 10.477], [4.519, 4.307, 11.604], [-2.652, 4.336, 12.18], [-0.463, 3.315, 12.195], [-2.522, 1.649, 12.276], [2.304, 2.564, 12.354], [-0.657, 6.044, 12.409], [-6.165, 3.012, 13.174], [2.896, 4.838, 13.328], [5.39, 5.239, 13.729], [-3.91, 3.409, 13.828], [0.688, 4.367, 13.865], [-3.154, 5.702, 14.434], [0.001, 2.082, 14.458], [1.485, 6.565, 14.568], [-2.323, 1.679, 15.136], [-0.845, 6.101, 15.184], [2.266, 2.571, 15.211], [3.033, 4.782, 15.829], [-1.58, 3.886, 15.739], [-6.199, 3.011, 15.785], [0.71, 4.339, 16.544], [-3.878, 3.448, 16.502], [5.342, 5.225, 16.512], [1.494, 6.554, 17.304], [-3.122, 5.668, 17.255], [-0.043, 2.12, 17.269], [-2.341, 1.66, 17.852], [-0.817, 6.114, 17.877], [2.258, 2.578, 17.883], [-1.562, 3.892, 18.589], [-6.201, 3.012, 18.595], [3.022, 4.78, 18.66], [-3.884, 3.452, 19.198], [5.354, 5.217, 19.326], [0.711, 4.351, 19.417], [1.45, 6.57, 19.966], [-3.096, 5.655, 19.956], [-0.029, 2.136, 19.968]]}, "structure_relaxed_in_r2scan": {"lattice_angstrom": [[6.153, 5.329, 0.0], [-7.692, 2.664, 0.0], [-5.129, 0.12, 35.91]], "species": ["Ti", "Ti", "Ti", "Si", "Si", "Si", "Si", "Si", "Ti", "Ti", "Ti", "Si", "Si", "Si", "Si", "Ti", "Si", "Si", "Si", "Si", "Si", "Si", "Si", "C", "C", "C", "C", "C", "C", "C", "Si", "Si", "Si", "Si", "Si", "Si", "Si", "C", "C", "C", "C", "C", "C", "C", "Si", "Si", "Si", "Si", "Si", "Si", "Si", "C", "C", "C", "C", "C", "C", "C", "Si", "Si", "Si", "Si", "Si", "Si", "Si", "C", "C", "C", "C", "C", "C", "C", "Si", "Si", "Si", "Si", "Si", "Si", "Si", "C", "C", "C", "C", "C", "C", "C", "Si", "Si", "Si", "Si", "Si", "Si", "Si", "C", "C", "C", "C", "C", "C", "C", "Si", "Si", "Si", "Si", "Si", "Si", "Si", "C", "C", "C", "C", "C", "C", "C", "Si", "Si", "Si", "Si", "Si", "Si", "Si", "C", "C", "C", "C", "C", "C", "C", "Si", "Si", "Si", "Si", "Si", "Si", "Si", "C", "C", "C", "C", "C", "C", "C", "Ti", "Si", "Si", "Ti", "Ti", "Ti", "Si", "Si", "Si", "Si", "Si", "Ti", "Ti", "Ti", "Si", "Si", "Si", "Si", "Si", "Si", "Ti", "Ti", "Ti", "Si", "Si", "Si", "Si", "Si", "Si", "Ti", "Ti", "Ti", "Si", "Si", "Si", "Si", "Si", "Si"], "cartesian_positions_angstrom": [[-4.949, 4.212, -15.286], [-0.287, 5.09, -15.205], [-1.881, 0.666, -15.064], [-1.138, 2.913, -14.559], [-5.812, 2.038, -14.544], [3.639, 3.695, -14.523], [1.262, 3.333, -14.286], [-3.57, 2.49, -14.108], [0.376, 1.111, -13.216], [-2.577, 4.613, -13.126], [2.017, 5.455, -13.142], [4.846, 4.592, -12.717], [-0.583, 6.267, -12.716], [-5.124, 4.849, -12.676], [-2.062, 1.89, -12.514], [-0.044, 3.642, -12.228], [1.605, 4.484, -10.454], [0.007, 1.698, -10.456], [-1.625, 4.487, -10.428], [-0.019, 7.073, -10.414], [-4.618, 4.452, -10.366], [4.602, 4.459, -10.353], [-3.03, 1.756, -10.336], [-0.008, 3.557, -9.886], [1.545, 6.236, -9.771], [-6.142, 3.522, -9.774], [-3.098, 3.544, -9.749], [3.08, 3.555, -9.736], [-1.554, 6.229, -9.73], [-1.519, 0.878, -9.684], [-0.002, 3.553, -7.937], [1.542, 6.223, -7.871], [-6.152, 3.539, -7.872], [3.075, 3.556, -7.86], [-1.542, 6.222, -7.857], [-3.083, 3.552, -7.857], [-1.528, 0.885, -7.833], [1.528, 2.662, -7.273], [0.003, 5.32, -7.272], [-1.531, 2.674, -7.257], [-4.616, 2.663, -7.235], [3.074, 5.331, -7.236], [-3.079, 5.329, -7.238], [-1.53, 7.99, -7.223], [-4.615, 2.664, -5.346], [-3.078, 5.328, -5.347], [-1.533, 2.671, -5.356], [0.002, 5.322, -5.362], [0.005, -0.002, -5.341], [1.531, 2.664, -5.362], [3.074, 5.33, -5.346], [-6.152, 3.556, -4.718], [3.073, 3.551, -4.723], [-3.075, 3.551, -4.72], [-1.535, 6.213, -4.721], [-1.538, 0.891, -4.722], [0.001, 3.553, -4.722], [1.535, 6.216, -4.72], [-6.153, 3.553, -2.831], [3.077, 3.553, -2.831], [-3.077, 3.553, -2.831], [-1.538, 6.217, -2.831], [-1.538, 0.888, -2.831], [0.0, 3.553, -2.831], [1.538, 6.217, -2.831], [0.0, 1.776, -2.204], [1.538, 4.441, -2.204], [-4.615, 4.441, -2.204], [4.615, 4.441, -2.204], [-3.077, 1.776, -2.204], [-1.538, 4.441, -2.204], [0.0, 7.105, -2.204], [0.0, 1.776, -0.317], [1.538, 4.441, -0.317], [-4.615, 4.441, -0.317], [4.615, 4.441, -0.317], [-3.077, 1.776, -0.317], [-1.538, 4.441, -0.317], [0.0, 7.105, -0.317], [-4.615, 2.664, 0.307], [-3.077, 5.329, 0.307], [-1.538, 2.664, 0.307], [0.0, 5.329, 0.307], [0.0, 0.0, 0.307], [1.538, 2.664, 0.307], [3.077, 5.329, 0.307], [-4.615, 2.664, 2.2], [-3.077, 5.329, 2.2], [-1.538, 2.664, 2.2], [0.0, 5.329, 2.2], [0.0, 0.0, 2.2], [1.538, 2.664, 2.2], [3.077, 5.329, 2.2], [0.0, 1.776, 2.831], [1.538, 4.441, 2.831], [-4.615, 4.441, 2.831], [4.615, 4.441, 2.831], [-3.077, 1.776, 2.831], [-1.538, 4.441, 2.831], [0.0, 7.105, 2.831], [0.004, 1.774, 4.721], [1.54, 4.443, 4.72], [-4.613, 4.438, 4.718], [4.62, 4.44, 4.719], [-3.073, 1.772, 4.719], [-1.537, 4.441, 4.72], [0.005, 7.106, 4.719], [-6.148, 3.55, 5.349], [3.079, 3.552, 5.338], [-3.074, 3.545, 5.342], [-1.531, 6.22, 5.347], [-1.534, 0.884, 5.351], [0.0, 3.552, 5.344], [1.541, 6.219, 5.353], [3.077, 3.552, 7.222], [-3.08, 3.536, 7.226], [0.003, 3.553, 7.23], [-1.519, 6.224, 7.238], [-1.529, 0.88, 7.245], [-6.139, 3.549, 7.241], [1.543, 6.226, 7.249], [-3.064, 5.32, 7.807], [1.54, 2.665, 7.843], [-1.536, 2.657, 7.86], [3.079, 5.321, 7.856], [0.01, 5.322, 7.863], [0.015, 0.009, 7.88], [-4.607, 2.674, 7.897], [-3.064, 5.275, 9.659], [1.554, 2.636, 9.729], [-1.507, 2.616, 9.748], [2.983, 5.329, 9.756], [0.032, 5.344, 9.766], [0.062, 0.043, 9.797], [-4.635, 2.664, 9.849], [3.097, 3.496, 10.34], [-1.547, 6.221, 10.34], [0.027, 3.534, 10.377], [-1.561, 0.842, 10.408], [-3.035, 3.543, 10.418], [1.518, 6.24, 10.438], [-6.122, 3.597, 10.476], [4.527, 4.348, 11.635], [-2.642, 4.297, 12.202], [-0.503, 3.268, 12.225], [-2.635, 1.66, 12.192], [2.253, 2.624, 12.369], [-0.678, 5.995, 12.384], [-6.202, 3.023, 13.05], [2.854, 4.881, 13.304], [5.372, 5.233, 13.788], [-3.965, 3.411, 13.842], [0.66, 4.375, 13.894], [-3.179, 5.702, 14.384], [-0.018, 2.076, 14.477], [1.471, 6.569, 14.594], [-2.346, 1.687, 15.147], [-0.869, 6.108, 15.165], [2.245, 2.588, 15.191], [3.015, 4.792, 15.833], [-1.591, 3.891, 15.719], [-6.211, 3.008, 15.794], [0.698, 4.347, 16.536], [-3.896, 3.456, 16.48], [5.33, 5.23, 16.485], [1.477, 6.57, 17.277], [-3.129, 5.674, 17.213], [-0.055, 2.117, 17.225], [-2.358, 1.663, 17.844], [-0.837, 6.132, 17.92], [2.249, 2.58, 17.902], [-1.583, 3.892, 18.591], [-6.214, 3.022, 18.588], [3.006, 4.784, 18.667], [-3.897, 3.446, 19.186], [5.334, 5.237, 19.275], [0.696, 4.34, 19.389], [1.418, 6.567, 19.969], [-3.114, 5.668, 19.961], [-0.045, 2.134, 20.01]]}}], "notes_on_the_results": {"notes": ["the search could add or remove atoms at the chemical potentials given, as if from a reservoir, and the interface energy includes what that gained; had the two crystals been their only source, with pure elements left over, the same cells would give 2.54 J/m², or less if those elements reacted in turn"]}, "run_times": ["structure search with the learned potential PET-MAD, 3 runs (180 to 257 atoms): 683 to 1,326 s each on 16 vCPUs (AMD EPYC, Intel Xeon).", "r²SCAN relaxation in our DFT code, 3 runs (180 to 257 atoms): 132 to 219 s each on 16 vCPUs (AMD EPYC, Intel Xeon).", "r²SCAN single point in our DFT code (187 atoms): 412 s on 16 vCPUs (AMD EPYC).", "r²SCAN single point in our DFT code, 2 runs (180 to 257 atoms): 99 to 241 s each on 16 vCPUs (AMD EPYC)."]}